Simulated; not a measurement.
{"formula": "Cr4TiTe8", "space_group": "P-3m1", "property": "Bader charges", "method": {"name": "r²SCAN+rVV10, with Bader's analysis of the density", "program": "our DFT code", "known_error": "In our tests on over 100 crystals, our DFT code's and VASP's mean charges of an element differed by 0.01 e in the median, and by about 0.3 e at most, in perchlorates, where our DFT code's match a calculation with all the electrons."}, "notes": ["Sites are numbered by element in the order of the structure's list, and are given only where an element's atoms differ by 0.05 e or more.", "A Bader charge is not an oxidation state: in a salt it's usually smaller, and in an alloy it also counts how the atoms share the space.", "Our own script averages the atoms' charges, and gives any maximum of the density on a bond between two like atoms of a non-metal or metalloid to those atoms.", "Electrons between the atoms, as in an electride, count as an atom's unless the density has a maximum there.", "The values leave out spin–orbit coupling.", "The remaining notes are on the crystal's structure and ground state.", "r²SCAN+rVV10 can give a metal moments that are too large, or that the real one lacks, and can choose the wrong order."], "values": {"mean_charges_e": {"Cr": 0.97, "Ti": 1.43, "Te": -0.66}, "charges_of_unlike_sites_e": {"Cr1": 0.88, "Cr2": 0.99, "Te1": -0.62, "Te2": -0.68}, "mean_basin_volumes_Å3": {"Cr": 12.2, "Ti": 11.0, "Te": 33.8}}, "structure": {"cell": {"a": 7.975, "c": 5.99}, "sites": [["Cr", "1a", 0, 0, 0], ["Cr", "3e", 0.5, 0, 0], ["Ti", "1b", 0, 0, 0.5], ["Te", "2d", "1/3", "2/3", 0.2437], ["Te", "6i", 0.1679, 0.8321, 0.7526]], "relaxed_in": "r²SCAN+rVV10", "starting_structure": "a calculated one, made by putting other elements into a structure from the Materials Project or the Crystallography Open Database and relaxing it with the learned potential PET-OMat"}, "ground_state": {"method": "r²SCAN+rVV10", "program": "our DFT code", "energy_above_hull_meV_per_atom": 15, "magnetic_order": "ferromagnetic"}, "run_times": {"this_property": ["Our DFT code, r²SCAN+rVV10 single point with Bader charges (13 atoms, 576 k-points, spin-polarised): 73 s on 16 vCPUs (AMD EPYC)."]}}